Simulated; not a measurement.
{"formula": "C14H18Cl2N2S2", "space_group": "P2_1/c", "property": "band gap", "method": {"name": "HSE06, without phonons or spin–orbit coupling, but for the values that name the coupling", "program": "dft", "known_error": ""}, "notes": ["Coordinates of k are in the reciprocal axes of the conventional cell."], "values": {"band_gap_eV": 3.19, "gap_type": "indirect", "valence_top_at": "Γ", "conduction_bottom_at": "zone-boundary point k = (0.5, 0, 0)", "least_direct_gap_eV": 3.25, "least_direct_gap_at": "zone-boundary point k = (0.5, 0, 0)", "band_gap_with_spin_orbit_eV": 3.19}, "structure": {"cell": {"a": 7.814, "b": 7.653, "c": 14.711, "beta": 109.57}, "sites": [["C", "4e", 0.0563, 0.054, 0.0428], ["C", "4e", 0.1305, 0.7171, 0.6781], ["C", "4e", 0.2962, 0.1481, 0.7144], ["C", "4e", 0.3311, 0.6961, 0.7113], ["C", "4e", 0.3784, 0.1936, 0.811], ["C", "4e", 0.4039, 0.1289, 0.6575], ["C", "4e", 0.4347, 0.7168, 0.6516], ["H", "4e", 0.0191, 0.1921, 0.0336], ["H", "4e", 0.0837, 0.6992, 0.1145], ["H", "4e", 0.0865, 0.7247, 0.2343], ["H", "4e", 0.1507, 0.1278, 0.6829], ["H", "4e", 0.2011, 0.0428, 0.053], ["H", "4e", 0.2963, 0.2131, 0.8567], ["H", "4e", 0.336, 0.6301, 0.8489], ["H", "4e", 0.3517, 0.0924, 0.5817], ["H", "4e", 0.3677, 0.7564, 0.5772], ["N", "4e", 0.416, 0.6532, 0.8044], ["S", "4e", 0.0164, 0.5057, 0.6529], ["Cl", "4e", 0.1888, 0.5642, 0.9276]], "relaxed_in": "r²SCAN+rVV10", "starting_structure": "a measured one from the Crystallography Open Database"}, "ground_state": {"method": "r²SCAN+rVV10", "program": "dft", "energy_above_hull_meV_per_atom": 168, "band_gap_eV": 2.31, "magnetic_order": "none"}, "notes_on_the_results": {"notes": ["Spin–orbit coupling doesn't change the gap in r²SCAN on this structure, and so is taken not to change HSE06's."]}, "run_times": {"this_property": ["HSE06 single point with band energies (76 atoms, 12 k-points, bands at 6 k-points): 31 s on 32 vCPUs (Intel Xeon).", "r²SCAN single point, 2 runs (76 atoms): 10 s (12 k-points) and 42 s (48 k-points) on 16 vCPUs (Intel Xeon).", "r²SCAN single point with band energies, 2 runs (76 atoms, 12 k-points): 17 s (bands at 12 k-points) and 34 s (bands at 59 k-points) on 16 vCPUs (AMD EPYC).", "r²SCAN+SOC single point with band energies (76 atoms, 12 k-points, with a search for the band edges over many further k-points): 28 s on 16 vCPUs (Intel Xeon).", "Together these used 51 vCPU-minutes.", "Of these, the runs added for a study of the band edges with spin–orbit coupling (methods run: r²SCAN, r²SCAN+SOC) used 35 vCPU-minutes.", "A calculation may also rest on runs that weren't added for it."]}}